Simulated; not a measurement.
{"formula": "V4O3F5", "space_group": "Cm", "property": "effective masses", "method": {"name": "r²SCAN+U without spin–orbit coupling or phonons, as the bare bands' conductivity masses, averaged over each edge's carriers at 300 K", "program": "The DFT code and BoltzTraP2 26.3.1", "known_error": "We have no test on magnets, whose masses depend strongly on the functional and the U."}, "notes": ["A carrier's mass is the harmonic mean over directions.", "The distance to the next band is the least at one k-point, among the states within 0.1 eV of the edge.", "A density-of-states mass is that of one band with both spins which would hold as many carriers.", "The moments are held in their order, which a real crystal may have lost at 300 K. Another order, even of nearly the same energy, can halve or double a heavy mass.", "These masses can depend strongly on the U, and with the same U two codes differed by a quarter in one of our tests. Real carriers in such a crystal may hop as small polarons, which are left out.", "Coordinates of k are in the reciprocal axes of the conventional cell.", "The remaining notes are on the crystal's structure and ground state.", "In our tests on five chlorides and bromides, the gap in r²SCAN with a U was up to 1.5 eV too narrow. We have tested no fluoride, whose gap may be several eV too narrow.", "r²SCAN+U can choose the wrong magnetic order, or give one to a crystal that really has none.", "With a U, an order of the d orbitals can distort a crystal far more than it really does."], "caution": "Some of these results are doubtful; see the notes after them.", "structure": {"cell": {"a": 8.885, "b": 6.852, "c": 6.122, "beta": 133.39}, "sites": [["V", "2a", 0, 0, 0], ["V", "2a", 0.0099, 0, 0.5414], ["V", "2a", 0.4678, 0, 0.7304], ["V", "2a", 0.5029, 0, 0.2631], ["O", "2a", 0.1753, 0, 0.4373], ["O", "2a", 0.209, 0, 0.9659], ["O", "2a", 0.7957, 0, 0.5465], ["F", "2a", 0.7871, 0, 0.0548], ["F", "4b", 0.4919, 0.197, 0.0008], ["F", "4b", 0.498, 0.1965, 0.5123]], "relaxed_in": "r²SCAN+U (U = 1 eV on V)", "starting_structure": "a calculated one from the Alexandria database"}, "values": {"electron_mass_mₑ": 1.9, "electron_masses_by_direction_mₑ": {"at 4° from the normal to the bc plane": 0.8, "at 4° from c": 4.4, "along b": 8.2}, "electron_density_of_states_mass_mₑ": 2.0, "effective_density_of_conduction_states_at_300_K_per_cm3": 7.2e+19, "conduction_bottom_at": "Γ", "distance_to_the_next_conduction_band_of_its_spin_eV": 0.21, "distance_to_the_conduction_bottom_of_the_other_spin_eV": 1.67, "hole_mass_mₑ": 2.8, "hole_masses_by_direction_mₑ": {"at 13° from the normal to the bc plane": 1.2, "along b": 6.0, "at 13° from c": 17}, "hole_density_of_states_mass_mₑ": 4.2, "effective_density_of_valence_states_at_300_K_per_cm3": 2.2e+20, "valence_top_at": "near k = (0.43, 0.01, 0.18)", "distance_to_the_next_valence_band_of_its_spin_eV": 0.17, "distance_to_the_valence_top_of_the_other_spin_eV": "over 3"}, "ground_state": {"method": "r²SCAN+U", "program": "dft", "energy_above_hull_meV_per_atom": 39, "magnetic_order": "ferromagnetic"}, "notes_on_the_results": {"notes": ["Holes, whose edge lies at a point near k = (0.43, 0.01, 0.18): 1.19 mₑ at 13° from the normal to the bc plane, 6.04 along b and 17.3 at 13° from c, with a harmonic mean of 2.82. Their density-of-states mass, that of one band with both spins which would hold as many carriers as all their valleys do, is 4.22 mₑ. At the edge's own wavevector, the next band of its spin lies 0.33 eV lower. Among the states within 0.1 eV of the edge, that vertical distance falls to about 0.17 eV. The other spin's edge lies about 3.41 eV lower.", "HSE06 puts the valence top at zone-boundary point k = (0, 1, 0), so the holes' masses may differ from these.", "The gap of these bands, 0.39 eV, is well under HSE06's, 0.94, but HSE06 can overstate the gaps of such compounds, so either may be the nearer.", "The real crystal may be a metal, without these band edges.", "The remaining notes are on the crystal's structure and ground state.", "The crystal's relaxation began in space group Imm2 with 12 atoms in the primitive cell, and didn't keep that symmetry."]}, "run_times": {"this_property": ["r²SCAN+U single point with band energies, 6 runs (12 atoms, 294 k-points, spin-polarised): from 15 s (bands at 1 k-point) to 47 s (bands at 320 k-points) on 16 vCPUs (AMD EPYC), summing to 3.1 min.", "BoltzTraP2, band interpolation and Boltzmann transport (12 atoms, 4 bands, 644 irreducible k-points): 15 s on 4 vCPUs (AMD EPYC).", "Together these used 51 vCPU-minutes."]}}